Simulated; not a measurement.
{"formula": "Nb4Co5As5", "space_group": "I-4", "property": "effective masses", "method": {"name": "r²SCAN without spin–orbit coupling or phonons, as the bare bands' conductivity masses, averaged over each edge's carriers at 300 K", "program": "The DFT code and BoltzTraP2 26.3.1"}, "notes": ["A carrier's mass is the harmonic mean over directions.", "The distance to the next band is the least at one k-point, among the states within 0.1 eV of the edge.", "Coordinates of k are in the reciprocal axes of the conventional cell.", "The remaining notes are on the crystal's structure and ground state.", "The gap in r²SCAN is typically 20 to 30% too narrow, by our tests."], "caution": "Some of these results are doubtful; see the notes after them.", "values": {"electron_mass_mₑ": 2.1, "electron_masses_by_direction_mₑ": {"in the ab plane": 2.1, "along c": 2.1}, "electron_density_of_states_mass_mₑ": 4.4, "effective_density_of_conduction_states_at_300_K_per_cm3": 2.3e+20, "conduction_bottom_at": "zone-boundary point k = (1, 0, 0)", "distance_to_the_next_conduction_band_eV": 0.0, "hole_mass_mₑ": 5.2, "hole_masses_by_direction_mₑ": {"in the ab plane": 11, "along c": 2.5}, "hole_density_of_states_mass_mₑ": 9.3, "effective_density_of_valence_states_at_300_K_per_cm3": 7.2e+20, "valence_top_at": "near k = (0, 0, 0.6)", "distance_to_the_next_valence_band_eV": 0.0}, "structure": {"cell": {"a": 8.86, "c": 5.655}, "sites": [["Nb", "8g", 0.098, 0.2004, 0.2522], ["Co", "2a", 0, 0, 0], ["Co", "8g", 0.106, 0.7093, 0.4871], ["As", "2c", 0, 0.5, 0.25], ["As", "8g", 0.0944, 0.2127, 0.7516]], "relaxed_in": "r²SCAN", "starting_structure": "a calculated one from the Open Quantum Materials Database"}, "ground_state": {"method": "r²SCAN", "program": "dft", "energy_above_hull_meV_per_atom": 0, "magnetic_order": "none"}, "notes_on_the_results": {"notes": ["HSE06 puts the valence top at zone-boundary point k = (0.5, 0, 0.5), so the holes' masses may differ from these."], "on_the_method": {"known_error": "We have no test on bands as narrow as its holes', whose masses depend strongly on the functional, and whose real carriers often hop as small polarons."}}, "run_times": {"this_property": ["r²SCAN single point with band energies, 3 runs (14 atoms, 45 k-points): from 14 s (bands at 1 k-point) to 27 s (bands at 18 k-points) on 4 vCPUs (AMD EPYC), summing to 66 s.", "r²SCAN single point with band energies, 4 runs (14 atoms, 45 k-points): from 36 s (bands at 280 k-points) to 49 s (bands at 263 k-points) on 16 vCPUs (AMD EPYC), summing to 2.9 min.", "BoltzTraP2, band interpolation and Boltzmann transport (14 atoms, 13 bands, 563 irreducible k-points): 24 s on 4 vCPUs (AMD EPYC).", "Together these used 52 vCPU-minutes."]}}